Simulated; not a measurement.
{"formula": "BaCaSn", "space_group": "P4/nmm", "property": "orbital make-up of the electronic states", "method": {"name": "r²SCAN, with Löwdin's projections of the states", "program": "our DFT code", "known_error": "In our tests on 61 crystals, our DFT code and VASP agreed within 0.05 eV on a centre and 1 point on a share nine times in ten, but another choice of orbitals often changes a share by 10 to 60% of itself, and typically moves a centre by 0.1 eV, or by 0.3 for an early metal's d and 0.7 for a metal's p."}, "notes": ["Our DFT code projects the states on free atoms' orbitals, made orthogonal by Löwdin's method, and our own script averages over energy, so counts and shares are approximate.", "A shell's centre is the mean energy of the middle 80% of its filled states, over all its element's atoms, and its marks are the means around their 10% and 90% points. Its count includes its share of the bonds, so a formally empty shell has one too.", "Energies are from the valence-band top, and states are counted down to −17 eV. A shell may have gaps between its marks, so its centre is a mean and needn't be a level. Weight in a distant band can pull a mark far out, and the centre too.", "The shares of the highest filled and the lowest empty state are means over any states that are degenerate with them. Those within 0.3 eV can differ, since a flatter band nearby can outweigh that state.", "The rest of the states lies in shells that aren't named, such as most elements' outer s, or in no orbital, as between the atoms. Most metals' empty p shells aren't projected on, so their neighbours' counts and shares take in part of that weight.", "The empty d shells of Ba and Ca are projected on for the shares, and not for the counts.", "The d shells of Ba and Ca are wide enough to take in part of the neighbours' states, so their weight in the filled states can be too high.", "These states are calculated without spin–orbit coupling, which would split Ba 5p and Sn 5p.", "The remaining notes are on the crystal's structure and ground state.", "With spin–orbit coupling a gap in r²SCAN is usually too narrow, so it needn't be nearer the real one than the gap without."], "caution": "The crystal's structure or ground state is in some doubt; see the notes after the results.", "structure": {"origin_choice": 2, "cell": {"a": 5.272, "c": 8.415}, "sites": [["Ba", "2c", 0.25, 0.25, 0.3555], ["Ca", "2a", 0.75, 0.25, 0], ["Sn", "2c", 0.25, 0.25, 0.7759]], "relaxed_in": "r²SCAN", "starting_structure": "a calculated one from the Alexandria database"}, "values": {"filled_shells": {"Ba 5p": {"electrons_per_atom": 6.0, "centre_eV": -14.06, "lower_mark_eV": -14.2, "upper_mark_eV": -14.0}, "Sn 5s": {"electrons_per_atom": 1.7, "centre_eV": -6.3, "lower_mark_eV": -6.6, "upper_mark_eV": -5.5}, "Sn 5p": {"electrons_per_atom": 4.5, "centre_eV": -0.84, "lower_mark_eV": -1.8, "upper_mark_eV": -0.3}}, "shares_within_0.3_eV_of_the_valence_band_top_percent": {"Sn 5p": 66, "Ca 3d": 16, "Ba 5d": 14, "the rest": 4}, "shares_within_0.3_eV_of_the_conduction_band_bottom_percent": {"Ba 5d": 78, "Ca 3d": 9, "Sn 5p": 8, "the rest": 5}, "shares_of_the_highest_filled_state_percent": {"Sn 5p": 87, "Ba 5d": 4, "Ca 3d": 2, "the rest": 6}, "shares_of_the_lowest_empty_state_percent": {"Ba 5d": 82, "Ca 3d": 12, "the rest": 6}}, "ground_state": {"method": "r²SCAN", "program": "our DFT code", "energy_above_hull_meV_per_atom": 11, "magnetic_order": "none"}, "notes_on_the_results": {"notes": ["The highest energy at which Ba 5p holds most of the states is −13.90 eV, and the next band begins 6.90 eV above that.", "The remaining notes are on the crystal's structure and ground state.", "The crystal lies 11 meV per atom above another structure of this formula, one from the Materials Project in space group Pnma.", "In r²SCAN, a gap as narrow as this crystal's is often half the real one, or less."]}, "run_times": {"this_property": ["Our DFT code, r²SCAN single point with density of states, 2 runs (6 atoms, 144 k-points, 847-point k-mesh for the density of states): 10 to 11 s each on 16 vCPUs (AMD EPYC).", "Of these, the runs added for the analysis of the shells (methods run: r²SCAN) used 2.9 vCPU-minutes.", "Of these, the runs added for the analysis of the band edges (methods run: r²SCAN) used 2.7 vCPU-minutes.", "A calculation may also rest on runs that weren't added for it."]}}